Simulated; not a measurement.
{"formula": "Ag2SnTe2", "space_group": "C2/c", "property": "relaxed structure and formation energy", "method": {"name": "r²SCAN+rVV10", "program": "dft"}, "notes": ["A learned potential took the relaxation's first steps, and DFT finished it. No distortion of lower symmetry was looked for, except any that an order of spins or orbitals brings, so the crystal may be unstable against one.", "The values with spin–orbit coupling rest on a further run, with no atom moved. All the others leave it out.", "The hull is built from a list of measured and predicted phases of these elements, in the same method. Most of those were relaxed by a learned potential and then loosely by DFT, which in a few left the potential's cell as it was.", "In our tests the cohesive energies of 22 transition metals missed by 0.4 eV per atom on average, and a compound carries its elements' errors in proportion.", "A label such as Te1 counts that element's sites, in the structure's order.", "The formation energy is relative to fcc Ag, grey Sn and trigonal Te.", "Our list of phases has no other structure of this formula, so none was compared.", "r²SCAN+rVV10 puts Cu's and Ag's filled d levels too high, so such a compound's gap is typically 0.6 to 1.1 eV too narrow, and can close."], "caution": "Some of these results are doubtful; see the notes after them.", "structure": {"cell": {"a": 8.998, "b": 13.296, "c": 6.329, "beta": 131.1}, "sites": [["Ag", "8f", 0.1679, 0.037, 0.0572], ["Sn", "4e", 0, 0.3907, 0.25], ["Te", "4e", 0, 0.1448, 0.25], ["Te", "4e", 0, 0.6374, 0.25]], "relaxed_in": "r²SCAN+rVV10", "before_relaxation": {"source": "a calculated one from the Alexandria database", "space_group": "C2/c", "cell": {"a": 9.128, "b": 13.696, "c": 6.393, "beta": 130.45}, "sites": [["Ag", "8f", 0.1741, 0.0314, 0.071], ["Sn", "4e", 0, 0.3889, 0.25], ["Te", "4e", 0, 0.1422, 0.25], ["Te", "4e", 0, 0.6295, 0.25]]}}, "values": {"formation_energy_eV_per_atom": -0.064, "energy_above_hull_meV_per_atom": 102, "cohesive_energy_eV_per_atom": 3.03, "band_gap_eV": 0.37, "gap_is_direct": false, "least_direct_gap_eV": 0.45, "density_g_per_cm3": 6.86, "volume_Å3_per_atom": 28.53, "magnetic_order": "none", "formation_energy_with_spin_orbit_eV_per_atom": -0.056, "band_gap_with_spin_orbit_eV": 0.36, "least_direct_gap_with_spin_orbit_eV": 0.43, "dimensions_of_bonding": 3, "is_polar": false, "nearest_neighbours_Å": {"Ag–Te": 2.72, "Ag–Sn": 3.07}, "neighbours": {"Ag": "3 Te (1 at 2.72, 1 at 2.84 and 1 at 2.87 Å), 4 Ag (1 at 2.78, 1 at 2.97 and 2 at 3.31 Å) and 2 Sn at 3.07 and 3.44 Å", "Sn": "4 Ag (2 at 3.07 and 2 at 3.44 Å) and 6 Te at 3.19 to 3.43 Å [SnTe₆ octahedron, angles 82 to 98°]", "Te1": "4 Ag (2 at 2.84 and 2 at 2.87 Å) and 3 Sn (1 at 3.27 and 2 at 3.43 Å)", "Te2": "2 Ag at 2.72 Å (121° apart) and 3 Sn (2 at 3.19 and 1 at 3.28 Å)"}, "lowest_mixture_of_other_formulas": [{"formula": "AgSnTe2", "space_group": "R-3m", "share_of_atoms": 0.8, "formation_energy_eV_per_atom": -0.208, "structure_is_by_analogy": true}, {"formula": "Ag", "share_of_atoms": 0.2}], "energy_above_that_mixture_meV_per_atom": 102}, "notes_on_the_results": {"notes": ["With a gap as narrow as this crystal's, r²SCAN+rVV10 can put the wrong valley lowest, as it does in Ge.", "Through its 3 Te, Ag shares edges with 1 Ag and 2 Sn, and corners with 5 Ag (Ag–Te–Ag 63 to 121°) and 5 Sn. Through its 6 Te, Sn shares edges with 4 Ag and 4 Sn, and corners with 10 Ag and 4 Sn (Sn–Te–Sn 164 to 167°).", "No moments survive from a start with parallel spins.", "The band gap is indirect, from a point near k = (0.16, 0, −0.56) to a point near k = (0.93, 0, −0.37). The least direct gap lies at a point near k = (0.15, 0, 0.42). Here k is in the reciprocal axes of the conventional cell.", "Spin–orbit coupling changes the gap by at most a third, and on average narrows the direct gaps by under a third of the least one, so the bands are taken not to be inverted by it."], "on_the_method": {"known_error": "On compounds with a large volume per atom in our tests, it missed measured formation enthalpies by 0.06 eV per atom and volumes by 1.7% on average. Its competing phases and elements may have used any of our builds. Put on one zero, their energies agreed within 0.13 meV per atom in nine of ten, but about one magnetic run in fifty ended in another state."}}, "run_times": {"relaxation_and_ground_state": ["The learned potential PET-MAD, first guess at the structure, which DFT may not use (10 atoms): 12 s on 4 vCPUs (AMD EPYC).", "r²SCAN+rVV10 single point, 2 runs (10 atoms): 9 s (45 k-points) and 16 s (36 k-points, spin-polarised) on 4 vCPUs (AMD EPYC).", "r²SCAN+rVV10 single point (10 atoms, 192 k-points): 10 s on 16 vCPUs (AMD EPYC).", "r²SCAN+rVV10 relaxation, 2 runs (10 atoms): 16 s (144 k-points, 6 steps) and 20 s (75 k-points, 9 steps) on 16 vCPUs (AMD EPYC).", "r²SCAN+rVV10 single point with band energies, 3 runs (10 atoms, 75 k-points): from 8 s (bands at 34 k-points) to 18 s (bands at 124 k-points) on 16 vCPUs (AMD EPYC), summing to 38 s.", "r²SCAN+rVV10 single point with band energies (10 atoms, 75 k-points, bands at 15 k-points): 16 s on 4 vCPUs (AMD EPYC).", "r²SCAN+rVV10+SOC single point with band energies, 2 runs (10 atoms, 45 k-points): 16 s (bands at 14 k-points) and 27 s (with a search for the band edges over many further k-points) on 16 vCPUs (AMD EPYC).", "Together these used 37 vCPU-minutes."]}}